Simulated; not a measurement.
{"formula": "Ag2PdO2", "space_group": "Immm", "property": "effective masses", "method": {"name": "r²SCAN without spin–orbit coupling or phonons, as the bare bands' conductivity masses, averaged over each edge's carriers at 300 K", "program": "The DFT code and BoltzTraP2 26.3.1"}, "notes": ["A carrier's mass is the harmonic mean over directions.", "The distance to the next band is the least at one k-point, among the states within 0.1 eV of the edge.", "Coordinates of k are in the reciprocal axes of the conventional cell.", "The remaining notes are on the crystal's structure and ground state.", "r²SCAN puts Cu's and Ag's filled d levels too high, so such a compound's gap is typically 0.8 to 1.5 eV too narrow, and can close."], "caution": "Some of these results are doubtful; see the notes after them.", "values": {"electron_mass_mₑ": 0.57, "electron_masses_by_direction_mₑ": {"along b": 0.47, "along a": 0.54, "along c": 0.79}, "electron_density_of_states_mass_mₑ": 0.66, "effective_density_of_conduction_states_at_300_K_per_cm3": 1.3e+19, "conduction_bottom_at": "Γ", "distance_to_the_next_conduction_band_eV": 1.64, "hole_mass_mₑ": 0.73, "hole_masses_by_direction_mₑ": {"along a": 0.32, "along b": 1.1, "along c": 13}, "hole_density_of_states_mass_mₑ": 2.6, "effective_density_of_valence_states_at_300_K_per_cm3": 1e+20, "valence_top_at": "zone-boundary point k = (0.5, 0.5, 0.5)", "distance_to_the_next_valence_band_eV": 0.23}, "structure": {"cell": {"a": 3.01, "b": 4.554, "c": 9.938}, "sites": [["Ag", "4i", 0, 0, 0.3576], ["Pd", "2a", 0, 0, 0], ["O", "4j", 0.5, 0, 0.1392]], "relaxed_in": "r²SCAN", "starting_structure": "a measured one from the Crystallography Open Database"}, "ground_state": {"method": "r²SCAN", "program": "dft", "energy_above_hull_meV_per_atom": 33, "magnetic_order": "none"}, "notes_on_the_results": {"notes": ["The gap of these bands, 0.26 eV, is well under HSE06's with spin–orbit coupling, 1.11, so their edges may be other states than the real ones, or have other shapes."], "on_the_method": {"known_error": "These bands' gap is far from HSE06's, which our tests don't cover, and a light band's mass can then be off by a factor of two or more."}}, "run_times": {"this_property": ["r²SCAN single point with band energies, 5 runs (5 atoms, 320 k-points): from 13 s (bands at 159 k-points) to 18 s (bands at 320 k-points) on 4 vCPUs (AMD EPYC), summing to 76 s.", "BoltzTraP2, band interpolation and Boltzmann transport (5 atoms, 3 bands, 661 irreducible k-points): 14 s on 4 vCPUs (AMD EPYC).", "Together these used 6.0 vCPU-minutes."]}}